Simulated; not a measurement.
{"series": "On fluorides and fluorinated surfaces, BI₃ hands one I to a metal atom, and leaves with one of the surface's halogen atoms", "what_changes": "the surface", "about": "These values are gathered from the members' own records, and the series may have further members that aren't given here. A pair of members is compared in the methods that have both. The methods disagree on it if two put it in opposite orders, each by more than any stated margin, and it's otherwise too close to tell if one is within that margin. Signs are counted likewise. A percentage is null where the mean size is within the margin. Agreement between methods doesn't show that they're right.", "quantities": [{"quantity": "the barrier from the lowest earlier minimum on the surface to the saddle, in eV", "methods_and_checks": [{"for": ["fluorinated wurtzite ZnO(10-10), with 11.9 F per nm²", "fluorinated α-Al₂O₃(0001), with 15.3 F per nm²"], "about": "A model of a step in thermal atomic layer etching. Materials and reagents are varied systematically, so this pair needn't be a known or workable etch. A star marks what is bound to the surface. Each gas is the one written molecule, though some would condense or form dimers, as those of Al and Ga do strongly. Plane-wave PAW DFT on slabs in the DFT code, with no zero-point terms. A learned potential proposed the structures, r²SCAN+rVV10 converged them, and any other method is a single point on those. This sort missed our check against the temperatures at which chlorosilanes begin to exchange Cl for F on fluoride powders, which tests only an order. Over 14 cases, the path's highest point over the free reagent in r²SCAN+rVV10 put 16 of 22 like pairs (73%) in the measured order, where the mark was 75% and chance gives 50%. No other reagent or sort of surface was tested. Si(CH₃)₄, which doesn't react, lay above SiCl₄ on 5 of the 5 fluorides that have both values, where the mark was 5 of 6. No single step's measured barrier was found. RPBE has no dispersion term, so can put a state that dispersion binds, as it does a large adsorbed molecule, far too high. The methods' agreement is therefore also counted without it. A search with twice the effort and another seed led DFT to a highest saddle or a product over 0.1 eV lower in 8 of 28 repeated cases (by up to 1.19 eV), and to another sort of outcome in 3. On bare oxides alone, it found a lower one in 4 of 7. "}, {"for": ["α-cristobalite SiO₂(101) with 4.9 F per nm²"], "about": "A model of a step in thermal atomic layer etching. Materials and reagents are varied systematically, so this pair needn't be a known or workable etch. A star marks what is bound to the surface. Each gas is the one written molecule, though some would condense or form dimers, as those of Al and Ga do strongly. Plane-wave PAW DFT on slabs in the DFT code, with no zero-point terms. A learned potential proposed the structures, r²SCAN+rVV10 converged them, and any other method is a single point on those. This sort missed our check against the temperatures at which chlorosilanes begin to exchange Cl for F on fluoride powders, which tests only an order. Over 14 cases, the path's highest point over the free reagent in r²SCAN+rVV10 put 16 of 22 like pairs (73%) in the measured order, where the mark was 75% and chance gives 50%. No other reagent or sort of surface was tested. Si(CH₃)₄, which doesn't react, lay above SiCl₄ on 5 of the 5 fluorides that have both values, where the mark was 5 of 6. No single step's measured barrier was found. RPBE has no dispersion term, so can put a state that dispersion binds, as it does a large adsorbed molecule, far too high. The methods' agreement is therefore also counted without it. A value “on a cluster” is a hybrid's on the slab, corrected to the named method on a cluster that is cut from it, and so isn't independent of that hybrid's. A search with twice the effort and another seed led DFT to a highest saddle or a product over 0.1 eV lower in 8 of 28 repeated cases (by up to 1.19 eV), and to another sort of outcome in 3. On bare oxides alone, it found a lower one in 4 of 7. "}], "members": [{"member": "fluorinated wurtzite ZnO(10-10), with 11.9 F per nm²", "note": "F* + BI₃ → I* + BFI₂. B goes to a bridging F that isn't bonded to that Zn atom. The B–F bond forms before the path's start. Any barrier on the way into that adduct is unknown. The path starts after a move of one of the surface's F, whose barrier is unknown. In r²SCAN+rVV10 this path's own products lie 0.5 eV above the saddle. It's on the prepared surface, which can rebuild to a lower form. Its own record lists a doubt.", "r²SCAN+rVV10": 0.11, "HSE06-D3(BJ)": 0.2, "rev-vdW-DF2": 0.16, "RPBE": 0.21, "ωB97M-V": 0.12}, {"member": "fluorinated α-Al₂O₃(0001), with 15.3 F per nm²", "note": "F* + BI₃ → I* + BFI₂. B goes to a bridging F of the same Al atom. The path also pulls the metal atom from its site. Its path ends far above the lowest product."}, {"member": "α-cristobalite SiO₂(101) with 4.9 F per nm²", "note": "F* + BI₃ → I* + BFI₂. B goes to a terminal F of the same Si atom.", "r²SCAN+rVV10": 1.47, "CCSD(T) on a cluster": 1.66, "HSE06-D3(BJ)": 1.44, "rev-vdW-DF2": 1.39, "RPBE": 1.68, "ωB97M-V": 1.44}], "agreement": {"margin": 0.03, "all methods but RPBE and CCSD(T) on a cluster": {"on_each_member's_sign": {"agree": 2, "disagree": 0}, "on_each_pair's_order": {"agree": 1, "disagree": 0}}, "all methods": {"on_each_member's_sign": {"agree": 2, "disagree": 0}, "on_each_pair's_order": {"agree": 1, "disagree": 0}}, "HSE06-D3(BJ) against r²SCAN+rVV10": {"on_each_member's_sign": {"agree": 2, "disagree": 0}, "on_each_pair's_order": {"agree": 1, "disagree": 0}, "mean_difference": 0.03, "mean_absolute_difference_as_percent_of_the_mean_size": 7.6, "mean_absolute_difference_in_changes_between_members_as_percent_of_their_mean_size": 8.8}, "rev-vdW-DF2 against r²SCAN+rVV10": {"on_each_member's_sign": {"agree": 2, "disagree": 0}, "on_each_pair's_order": {"agree": 1, "disagree": 0}, "mean_difference": -0.015, "mean_absolute_difference_as_percent_of_the_mean_size": 8.2, "mean_absolute_difference_in_changes_between_members_as_percent_of_their_mean_size": 9.6}, "ωB97M-V against r²SCAN+rVV10": {"on_each_member's_sign": {"agree": 2, "disagree": 0}, "on_each_pair's_order": {"agree": 1, "disagree": 0}, "mean_difference": -0.01, "mean_absolute_difference_as_percent_of_the_mean_size": 2.5, "mean_absolute_difference_in_changes_between_members_as_percent_of_their_mean_size": 2.9}, "RPBE against r²SCAN+rVV10": {"on_each_member's_sign": {"agree": 2, "disagree": 0}, "on_each_pair's_order": {"agree": 1, "disagree": 0}, "mean_difference": 0.155, "mean_absolute_difference_as_percent_of_the_mean_size": 19.6, "mean_absolute_difference_in_changes_between_members_as_percent_of_their_mean_size": 8.1}}}, {"quantity": "the saddle's energy from the gas, in eV", "methods_and_checks": [{"for": ["fluorinated wurtzite ZnO(10-10), with 11.9 F per nm²", "fluorinated α-Al₂O₃(0001), with 15.3 F per nm²"], "about": "A model of a step in thermal atomic layer etching. Materials and reagents are varied systematically, so this pair needn't be a known or workable etch. A star marks what is bound to the surface. Each gas is the one written molecule, though some would condense or form dimers, as those of Al and Ga do strongly. Plane-wave PAW DFT on slabs in the DFT code, with no zero-point terms. A learned potential proposed the structures, r²SCAN+rVV10 converged them, and any other method is a single point on those. This sort missed our check against the temperatures at which chlorosilanes begin to exchange Cl for F on fluoride powders, which tests only an order. Over 14 cases, the path's highest point over the free reagent in r²SCAN+rVV10 put 16 of 22 like pairs (73%) in the measured order, where the mark was 75% and chance gives 50%. No other reagent or sort of surface was tested. Si(CH₃)₄, which doesn't react, lay above SiCl₄ on 5 of the 5 fluorides that have both values, where the mark was 5 of 6. No single step's measured barrier was found. RPBE has no dispersion term, so can put a state that dispersion binds, as it does a large adsorbed molecule, far too high. The methods' agreement is therefore also counted without it. A search with twice the effort and another seed led DFT to a highest saddle or a product over 0.1 eV lower in 8 of 28 repeated cases (by up to 1.19 eV), and to another sort of outcome in 3. On bare oxides alone, it found a lower one in 4 of 7. "}, {"for": ["α-cristobalite SiO₂(101) with 4.9 F per nm²"], "about": "A model of a step in thermal atomic layer etching. Materials and reagents are varied systematically, so this pair needn't be a known or workable etch. A star marks what is bound to the surface. Each gas is the one written molecule, though some would condense or form dimers, as those of Al and Ga do strongly. Plane-wave PAW DFT on slabs in the DFT code, with no zero-point terms. A learned potential proposed the structures, r²SCAN+rVV10 converged them, and any other method is a single point on those. This sort missed our check against the temperatures at which chlorosilanes begin to exchange Cl for F on fluoride powders, which tests only an order. Over 14 cases, the path's highest point over the free reagent in r²SCAN+rVV10 put 16 of 22 like pairs (73%) in the measured order, where the mark was 75% and chance gives 50%. No other reagent or sort of surface was tested. Si(CH₃)₄, which doesn't react, lay above SiCl₄ on 5 of the 5 fluorides that have both values, where the mark was 5 of 6. No single step's measured barrier was found. RPBE has no dispersion term, so can put a state that dispersion binds, as it does a large adsorbed molecule, far too high. The methods' agreement is therefore also counted without it. A value “on a cluster” is a hybrid's on the slab, corrected to the named method on a cluster that is cut from it, and so isn't independent of that hybrid's. A search with twice the effort and another seed led DFT to a highest saddle or a product over 0.1 eV lower in 8 of 28 repeated cases (by up to 1.19 eV), and to another sort of outcome in 3. On bare oxides alone, it found a lower one in 4 of 7. "}], "members": [{"member": "fluorinated wurtzite ZnO(10-10), with 11.9 F per nm²", "note": "F* + BI₃ → I* + BFI₂. B goes to a bridging F that isn't bonded to that Zn atom. The B–F bond forms before the path's start. Any barrier on the way into that adduct is unknown. The path starts after a move of one of the surface's F, whose barrier is unknown. In r²SCAN+rVV10 this path's own products lie 0.5 eV above the saddle. It's on the prepared surface, which can rebuild to a lower form. Its own record lists a doubt.", "r²SCAN+rVV10": -1.4, "HSE06-D3(BJ)": -1.4, "rev-vdW-DF2": -1.0, "RPBE": 0.44, "ωB97M-V": -1.36}, {"member": "fluorinated α-Al₂O₃(0001), with 15.3 F per nm²", "note": "F* + BI₃ → I* + BFI₂. B goes to a bridging F of the same Al atom. The path also pulls the metal atom from its site. Its path ends far above the lowest product."}, {"member": "α-cristobalite SiO₂(101) with 4.9 F per nm²", "note": "F* + BI₃ → I* + BFI₂. B goes to a terminal F of the same Si atom.", "r²SCAN+rVV10": 1.05, "CCSD(T) on a cluster": 1.23, "HSE06-D3(BJ)": 0.9, "rev-vdW-DF2": 1.06, "RPBE": 1.95, "ωB97M-V": 0.98}], "agreement": {"margin": 0.03, "all methods but RPBE and CCSD(T) on a cluster": {"on_each_member's_sign": {"agree": 2, "disagree": 0}, "on_each_pair's_order": {"agree": 1, "disagree": 0}}, "all methods": {"on_each_member's_sign": {"agree": 1, "disagree": 1}, "on_each_pair's_order": {"agree": 1, "disagree": 0}}, "HSE06-D3(BJ) against r²SCAN+rVV10": {"on_each_member's_sign": {"agree": 2, "disagree": 0}, "on_each_pair's_order": {"agree": 1, "disagree": 0}, "mean_difference": -0.075, "mean_absolute_difference_as_percent_of_the_mean_size": 6.1, "mean_absolute_difference_in_changes_between_members_as_percent_of_their_mean_size": 6.1}, "rev-vdW-DF2 against r²SCAN+rVV10": {"on_each_member's_sign": {"agree": 2, "disagree": 0}, "on_each_pair's_order": {"agree": 1, "disagree": 0}, "mean_difference": 0.205, "mean_absolute_difference_as_percent_of_the_mean_size": 16.7, "mean_absolute_difference_in_changes_between_members_as_percent_of_their_mean_size": 15.9}, "ωB97M-V against r²SCAN+rVV10": {"on_each_member's_sign": {"agree": 2, "disagree": 0}, "on_each_pair's_order": {"agree": 1, "disagree": 0}, "mean_difference": -0.015, "mean_absolute_difference_as_percent_of_the_mean_size": 4.5, "mean_absolute_difference_in_changes_between_members_as_percent_of_their_mean_size": 4.5}, "RPBE against r²SCAN+rVV10": {"on_each_member's_sign": {"agree": 1, "disagree": 1}, "on_each_pair's_order": {"agree": 1, "disagree": 0}, "mean_difference": 1.37, "mean_absolute_difference_as_percent_of_the_mean_size": 111.8, "mean_absolute_difference_in_changes_between_members_as_percent_of_their_mean_size": 38.4}}}, {"quantity": "the adsorption energy, in eV", "methods_and_checks": [{"for": ["fluorinated wurtzite ZnO(10-10), with 11.9 F per nm²", "fluorinated α-Al₂O₃(0001), with 15.3 F per nm²"], "about": "A model of a step in thermal atomic layer etching. Materials and reagents are varied systematically, so this pair needn't be a known or workable etch. A star marks what is bound to the surface. Each gas is the one written molecule, though some would condense or form dimers, as those of Al and Ga do strongly. Plane-wave PAW DFT on slabs in the DFT code, with no zero-point terms. A learned potential proposed the structures, r²SCAN+rVV10 converged them, and any other method is a single point on those. This sort missed our check against the temperatures at which chlorosilanes begin to exchange Cl for F on fluoride powders, which tests only an order. Over 14 cases, the path's highest point over the free reagent in r²SCAN+rVV10 put 16 of 22 like pairs (73%) in the measured order, where the mark was 75% and chance gives 50%. No other reagent or sort of surface was tested. Si(CH₃)₄, which doesn't react, lay above SiCl₄ on 5 of the 5 fluorides that have both values, where the mark was 5 of 6. No single step's measured barrier was found. RPBE has no dispersion term, so can put a state that dispersion binds, as it does a large adsorbed molecule, far too high. The methods' agreement is therefore also counted without it. A search with twice the effort and another seed led DFT to a highest saddle or a product over 0.1 eV lower in 8 of 28 repeated cases (by up to 1.19 eV), and to another sort of outcome in 3. On bare oxides alone, it found a lower one in 4 of 7. "}, {"for": ["α-cristobalite SiO₂(101) with 4.9 F per nm²"], "about": "A model of a step in thermal atomic layer etching. Materials and reagents are varied systematically, so this pair needn't be a known or workable etch. A star marks what is bound to the surface. Each gas is the one written molecule, though some would condense or form dimers, as those of Al and Ga do strongly. Plane-wave PAW DFT on slabs in the DFT code, with no zero-point terms. A learned potential proposed the structures, r²SCAN+rVV10 converged them, and any other method is a single point on those. This sort missed our check against the temperatures at which chlorosilanes begin to exchange Cl for F on fluoride powders, which tests only an order. Over 14 cases, the path's highest point over the free reagent in r²SCAN+rVV10 put 16 of 22 like pairs (73%) in the measured order, where the mark was 75% and chance gives 50%. No other reagent or sort of surface was tested. Si(CH₃)₄, which doesn't react, lay above SiCl₄ on 5 of the 5 fluorides that have both values, where the mark was 5 of 6. No single step's measured barrier was found. RPBE has no dispersion term, so can put a state that dispersion binds, as it does a large adsorbed molecule, far too high. The methods' agreement is therefore also counted without it. A value “on a cluster” is a hybrid's on the slab, corrected to the named method on a cluster that is cut from it, and so isn't independent of that hybrid's. A search with twice the effort and another seed led DFT to a highest saddle or a product over 0.1 eV lower in 8 of 28 repeated cases (by up to 1.19 eV), and to another sort of outcome in 3. On bare oxides alone, it found a lower one in 4 of 7. "}], "members": [{"member": "fluorinated wurtzite ZnO(10-10), with 11.9 F per nm²", "note": "F* + BI₃ → I* + BFI₂. The gas is bound as an adduct, by its B to the surface's F. It's on the prepared surface, which can rebuild to a lower form. Its own record lists a doubt.", "r²SCAN+rVV10": -1.51, "HSE06-D3(BJ)": -1.6, "rev-vdW-DF2": -1.16, "RPBE": 0.23, "ωB97M-V": -1.48}, {"member": "fluorinated α-Al₂O₃(0001), with 15.3 F per nm²", "note": "F* + BI₃ → I* + BFI₂. Its own record lists a doubt.", "r²SCAN+rVV10": -0.4, "HSE06-D3(BJ)": -0.64, "rev-vdW-DF2": -0.35, "RPBE": 0.22, "ωB97M-V": -0.46}, {"member": "α-cristobalite SiO₂(101) with 4.9 F per nm²", "note": "F* + BI₃ → I* + BFI₂.", "r²SCAN+rVV10": -0.42, "CCSD(T) on a cluster": -0.43, "HSE06-D3(BJ)": -0.54, "rev-vdW-DF2": -0.33, "RPBE": 0.28, "ωB97M-V": -0.46}], "agreement": {"margin": 0.03, "all methods but RPBE and CCSD(T) on a cluster": {"on_each_member's_sign": {"agree": 3, "disagree": 0}, "on_each_pair's_order": {"agree": 2, "disagree": 0, "too_close_to_tell": 1}}, "all methods": {"on_each_member's_sign": {"agree": 0, "disagree": 3}, "on_each_pair's_order": {"agree": 1, "disagree": 0, "too_close_to_tell": 2}}, "HSE06-D3(BJ) against r²SCAN+rVV10": {"on_each_member's_sign": {"agree": 3, "disagree": 0}, "on_each_pair's_order": {"agree": 2, "disagree": 0, "too_close_to_tell": 1}, "mean_difference": -0.15, "mean_absolute_difference_as_percent_of_the_mean_size": 19.3, "mean_absolute_difference_in_changes_between_members_as_percent_of_their_mean_size": 13.5}, "rev-vdW-DF2 against r²SCAN+rVV10": {"on_each_member's_sign": {"agree": 3, "disagree": 0}, "on_each_pair's_order": {"agree": 2, "disagree": 0, "too_close_to_tell": 1}, "mean_difference": 0.163, "mean_absolute_difference_as_percent_of_the_mean_size": 21.0, "mean_absolute_difference_in_changes_between_members_as_percent_of_their_mean_size": 27.0}, "ωB97M-V against r²SCAN+rVV10": {"on_each_member's_sign": {"agree": 3, "disagree": 0}, "on_each_pair's_order": {"agree": 2, "disagree": 0, "too_close_to_tell": 1}, "mean_difference": -0.0233, "mean_absolute_difference_as_percent_of_the_mean_size": 5.6, "mean_absolute_difference_in_changes_between_members_as_percent_of_their_mean_size": 8.1}, "RPBE against r²SCAN+rVV10": {"on_each_member's_sign": {"agree": 0, "disagree": 3}, "on_each_pair's_order": {"agree": 1, "disagree": 0, "too_close_to_tell": 2}, "mean_difference": 1.02, "mean_absolute_difference_as_percent_of_the_mean_size": 131.3, "mean_absolute_difference_in_changes_between_members_as_percent_of_their_mean_size": 100.9}}}, {"quantity": "the reaction energy, in eV", "methods_and_checks": [{"for": ["fluorinated wurtzite ZnO(10-10), with 11.9 F per nm²", "fluorinated α-Al₂O₃(0001), with 15.3 F per nm²"], "about": "A model of a step in thermal atomic layer etching. Materials and reagents are varied systematically, so this pair needn't be a known or workable etch. A star marks what is bound to the surface. Each gas is the one written molecule, though some would condense or form dimers, as those of Al and Ga do strongly. Plane-wave PAW DFT on slabs in the DFT code, with no zero-point terms. A learned potential proposed the structures, r²SCAN+rVV10 converged them, and any other method is a single point on those. This sort missed our check against the temperatures at which chlorosilanes begin to exchange Cl for F on fluoride powders, which tests only an order. Over 14 cases, the path's highest point over the free reagent in r²SCAN+rVV10 put 16 of 22 like pairs (73%) in the measured order, where the mark was 75% and chance gives 50%. No other reagent or sort of surface was tested. Si(CH₃)₄, which doesn't react, lay above SiCl₄ on 5 of the 5 fluorides that have both values, where the mark was 5 of 6. No single step's measured barrier was found. RPBE has no dispersion term, so can put a state that dispersion binds, as it does a large adsorbed molecule, far too high. The methods' agreement is therefore also counted without it. A search with twice the effort and another seed led DFT to a highest saddle or a product over 0.1 eV lower in 8 of 28 repeated cases (by up to 1.19 eV), and to another sort of outcome in 3. On bare oxides alone, it found a lower one in 4 of 7. "}, {"for": ["α-cristobalite SiO₂(101) with 4.9 F per nm²"], "about": "A model of a step in thermal atomic layer etching. Materials and reagents are varied systematically, so this pair needn't be a known or workable etch. A star marks what is bound to the surface. Each gas is the one written molecule, though some would condense or form dimers, as those of Al and Ga do strongly. Plane-wave PAW DFT on slabs in the DFT code, with no zero-point terms. A learned potential proposed the structures, r²SCAN+rVV10 converged them, and any other method is a single point on those. This sort missed our check against the temperatures at which chlorosilanes begin to exchange Cl for F on fluoride powders, which tests only an order. Over 14 cases, the path's highest point over the free reagent in r²SCAN+rVV10 put 16 of 22 like pairs (73%) in the measured order, where the mark was 75% and chance gives 50%. No other reagent or sort of surface was tested. Si(CH₃)₄, which doesn't react, lay above SiCl₄ on 5 of the 5 fluorides that have both values, where the mark was 5 of 6. No single step's measured barrier was found. RPBE has no dispersion term, so can put a state that dispersion binds, as it does a large adsorbed molecule, far too high. The methods' agreement is therefore also counted without it. A value “on a cluster” is a hybrid's on the slab, corrected to the named method on a cluster that is cut from it, and so isn't independent of that hybrid's. A search with twice the effort and another seed led DFT to a highest saddle or a product over 0.1 eV lower in 8 of 28 repeated cases (by up to 1.19 eV), and to another sort of outcome in 3. On bare oxides alone, it found a lower one in 4 of 7. "}], "members": [{"member": "fluorinated wurtzite ZnO(10-10), with 11.9 F per nm²", "note": "F* + BI₃ → I* + BFI₂. It's on the prepared surface, which can rebuild to a lower form. The surface after is in the lowest form that was found with the ligand on that atom, and not the path's own. Its own record lists a doubt.", "r²SCAN+rVV10": -1.67, "rev-vdW-DF2": -1.57, "RPBE": -1.24, "HSE06-D3(BJ)": -1.77, "ωB97M-V": -1.69}, {"member": "fluorinated α-Al₂O₃(0001), with 15.3 F per nm²", "note": "F* + BI₃ → I* + BFI₂. The surface after is in the lowest form that was found with the ligand on that atom, and not the path's own. Its own record lists a doubt.", "r²SCAN+rVV10": 1.14, "rev-vdW-DF2": 1.11, "RPBE": 1.38, "HSE06-D3(BJ)": 0.88, "ωB97M-V": 0.96}, {"member": "α-cristobalite SiO₂(101) with 4.9 F per nm²", "note": "F* + BI₃ → I* + BFI₂.", "r²SCAN+rVV10": -0.03, "CCSD(T) on a cluster": 0.08, "HSE06-D3(BJ)": -0.13, "rev-vdW-DF2": -0.05, "RPBE": 0.05, "ωB97M-V": -0.11}], "agreement": {"margin": 0.03, "all methods but RPBE and CCSD(T) on a cluster": {"on_each_member's_sign": {"agree": 2, "disagree": 0, "too_close_to_tell": 1}, "on_each_pair's_order": {"agree": 3, "disagree": 0}}, "all methods": {"on_each_member's_sign": {"agree": 2, "disagree": 1}, "on_each_pair's_order": {"agree": 3, "disagree": 0}}, "rev-vdW-DF2 against r²SCAN+rVV10": {"on_each_member's_sign": {"agree": 2, "disagree": 0, "too_close_to_tell": 1}, "on_each_pair's_order": {"agree": 3, "disagree": 0}, "mean_difference": 0.0167, "mean_absolute_difference_as_percent_of_the_mean_size": 5.3, "mean_absolute_difference_in_changes_between_members_as_percent_of_their_mean_size": 4.6}, "HSE06-D3(BJ) against r²SCAN+rVV10": {"on_each_member's_sign": {"agree": 2, "disagree": 0, "too_close_to_tell": 1}, "on_each_pair's_order": {"agree": 3, "disagree": 0}, "mean_difference": -0.153, "mean_absolute_difference_as_percent_of_the_mean_size": 16.2, "mean_absolute_difference_in_changes_between_members_as_percent_of_their_mean_size": 5.7}, "ωB97M-V against r²SCAN+rVV10": {"on_each_member's_sign": {"agree": 2, "disagree": 0, "too_close_to_tell": 1}, "on_each_pair's_order": {"agree": 3, "disagree": 0}, "mean_difference": -0.0933, "mean_absolute_difference_as_percent_of_the_mean_size": 9.9, "mean_absolute_difference_in_changes_between_members_as_percent_of_their_mean_size": 5.7}, "RPBE against r²SCAN+rVV10": {"on_each_member's_sign": {"agree": 2, "disagree": 0, "too_close_to_tell": 1}, "on_each_pair's_order": {"agree": 3, "disagree": 0}, "mean_difference": 0.25, "mean_absolute_difference_as_percent_of_the_mean_size": 26.4, "mean_absolute_difference_in_changes_between_members_as_percent_of_their_mean_size": 12.5}}}]}